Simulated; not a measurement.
{"formula": "RbMnBrCl2", "space_group": "R-3m", "property": "magnetic ground state among collinear orders", "method": {"name": "r²SCAN+U+rVV10 (U = 1.7 eV on Mn)", "program": "dft", "known_error": "On oxides and halides with a U in our tests, it told rightly whether a magnet has a net moment or is an antiferromagnet in 158 of 184, missed measured ordered moments by 0.3 μB on average, and gave an order to 10 of 11 that really have none. Its competing phases and elements may have used any of our builds. Put on one zero, their energies agreed within 0.13 meV per atom in nine of ten, but about one magnetic run in fifty ended in another state."}, "notes": ["The moments are spins alone, and a site's is that within a sphere whose radius is about 0.4 of its atom's shortest bond.", "A label such as Mn1 counts that element's sites, in the structure's order.", "In our tests on five chlorides and bromides, the gap in r²SCAN with a U was up to 1.5 eV too narrow."], "caution": "Some of these results are doubtful; see the notes after them.", "values": {"magnetic_order": "antiferromagnetic", "kind_of_order_is_decided_in_this_method": true, "net_moment_μB_per_formula_unit": 0.0, "site_moments_μB": {"Mn1": [4.47, -4.47], "Mn2": [4.44, -4.44]}, "list_of_orders": [{"order": "the ground state's order (spins opposed in all of the Mn1–Mn2 pairs at 3.07 Å and all of the Mn2–Mn2 pairs at 5.25 Å)", "energy_meV_per_magnetic_atom": -37}, {"order": "spins opposed in all of the Mn1–Mn2 pairs at 3.07 Å and 2/3 of the Mn2–Mn2 pairs at 5.25 Å", "energy_meV_per_magnetic_atom": -32}, {"order": "spins opposed in all of the Mn1–Mn2 pairs at 3.07 Å and 1/3 of the Mn2–Mn2 pairs at 5.25 Å", "energy_meV_per_magnetic_atom": -27}, {"order": "parallel spins", "energy_meV_per_magnetic_atom": 0}]}, "structure": {"cell": {"a": 7.254, "c": 27.712}, "sites": [["Rb", "3a", 0, 0, 0], ["Rb", "6c", 0, 0, 0.2194], ["Mn", "3b", 0, 0, 0.5], ["Mn", "6c", 0, 0, 0.3902], ["Br", "9e", 0.5, 0, 0], ["Cl", "18h", 0.1612, 0.8388, 0.5549]], "relaxed_in": "r²SCAN+U+rVV10 (U = 1.7 eV on Mn)", "starting_structure": "a calculated one, made by putting other elements into a structure from the Materials Project or the Crystallography Open Database and relaxing it with the learned potential PET-OMat"}, "ground_state": {"method": "r²SCAN+U+rVV10", "program": "dft", "energy_above_hull_meV_per_atom": 23}, "notes_on_the_results": {"notes": ["By their coarse meshes of k-points, the list's energies can be several meV off.", "Spins are opposed in all of the Mn1–Mn2 pairs at 3.04 Å. The spins form alternating (001) layers, 3.2 Å apart. The pairs that Br bridges at over 140° are Mn–Br–Mn at 5.24 Å (180°), all opposed.", "This is the lowest state found from ten collinear starts. The list's distances and energies, per Mn, are from rougher runs with fewer k-points, on the structure relaxed from parallel spins. With the two compared states relaxed and with the full k-points, this state lies 38 meV per Mn below parallel spins. The list leaves out further states, from −27 up."]}}